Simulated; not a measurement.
{"series": "Films of Li2PdGa (space group F-43m) with diffuse faces", "what_changes": "the face and the current's direction", "about": "These values are gathered from the members' own records, and the series may have further members that aren't given here. A pair of members is compared in the methods that have both. The methods disagree on it if two put it in opposite orders, each by more than any stated margin, and it's otherwise too close to tell if one is within that margin. Signs are counted likewise. A percentage is null where the mean size is within the margin. Agreement between methods doesn't show that they're right.", "quantities": [{"quantity": "the resistivity at 10 nm and 295 K, in µΩ cm", "methods_and_checks": ["Plane-wave PAW DFT, on perfect crystals, each at its functional's own 0 K lattice. Each film or square line is a flawless single crystal at 295 K, with the bulk's bands, and with walls that are assumed to scatter every electron diffusely. Grain boundaries, liners, surface states and confinement are left out, so the narrowest widths only show that model's limit. It's solved in the relaxation-time approximation, in which each state takes the transport time of the nearest patch of the Fermi surface in the bulk's full Boltzmann solution for scattering by phonons. A mean is over 192 evenly spread orientations, as for long grains in series. This model passed its lab check on elemental metals' films. With diffuse faces the main method differed from 16 measured rises in resistivity of thin single-crystal films, of 6 elemental metals and nearly all from one laboratory, by 39% on average (12 too low), where our limit for passing is 50%, and gave about half of the one magnet's. It differed from 12 less certain values by a factor of 1.5 on average. An earlier study of this model missed a stricter limit on more films. Lines are unchecked. No compound has a firm check. The indices count a conventional cell whose a, b and c are 6.05, 6.05 and 6.05 Å."], "members": [{"member": "(001), with the current along [110]", "r²SCAN": 13.4, "PBEsol": 13.0, "RPBE": 14.7, "r²SCAN with spin–orbit coupling": 13.5}, {"member": "(001), with the current at right angles to [110]", "r²SCAN": 13.4, "PBEsol": 13.0, "RPBE": 14.7, "r²SCAN with spin–orbit coupling": 13.5}, {"member": "(110), with the current along [1-10]", "r²SCAN": 11.5, "PBEsol": 11.1, "RPBE": 12.7, "r²SCAN with spin–orbit coupling": 11.6}, {"member": "(110), with the current at right angles to [1-10]", "r²SCAN": 12.7, "PBEsol": 12.3, "RPBE": 13.9, "r²SCAN with spin–orbit coupling": 12.8}, {"member": "(111), with the current along [10-1]", "r²SCAN": 12.5, "PBEsol": 12.0, "RPBE": 13.8, "r²SCAN with spin–orbit coupling": 12.6}, {"member": "(111), with the current at right angles to [10-1]", "r²SCAN": 12.5, "PBEsol": 12.0, "RPBE": 13.8, "r²SCAN with spin–orbit coupling": 12.6}], "agreement": {"margin": 0.1, "all methods": {"on_each_member's_sign": {"agree": 6, "disagree": 0}, "on_each_pair's_order": {"agree": 11, "disagree": 0, "too_close_to_tell": 4}}, "PBEsol against r²SCAN": {"on_each_member's_sign": {"agree": 6, "disagree": 0}, "on_each_pair's_order": {"agree": 13, "disagree": 0, "too_close_to_tell": 2}, "mean_difference": -0.433, "mean_absolute_difference_as_percent_of_the_mean_size": 3.4, "mean_absolute_difference_in_changes_between_members_as_percent_of_their_mean_size": 6.5}, "RPBE against r²SCAN": {"on_each_member's_sign": {"agree": 6, "disagree": 0}, "on_each_pair's_order": {"agree": 11, "disagree": 0, "too_close_to_tell": 4}, "mean_difference": 1.27, "mean_absolute_difference_as_percent_of_the_mean_size": 10.0, "mean_absolute_difference_in_changes_between_members_as_percent_of_their_mean_size": 6.5}, "r²SCAN with spin–orbit coupling against r²SCAN": {"on_each_member's_sign": {"agree": 6, "disagree": 0}, "on_each_pair's_order": {"agree": 13, "disagree": 0, "too_close_to_tell": 2}, "mean_difference": 0.1, "mean_absolute_difference_as_percent_of_the_mean_size": 0.8, "mean_absolute_difference_in_changes_between_members_as_percent_of_their_mean_size": 0.0}}}]}